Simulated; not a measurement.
{"formula": "Fe2Pt4Cu3", "space_group": "C2/m", "property": "orbital make-up of the electronic states", "method": {"name": "r²SCAN, with Löwdin's projections of the states", "program": "our DFT code", "known_error": "In our tests on 61 crystals, our DFT code and VASP agreed within 0.05 eV on a centre and 1 point on a share nine times in ten, but another choice of orbitals often changes a share by 10 to 60% of itself, and typically moves a centre by 0.1 eV, or by 0.3 for an early metal's d and 0.7 for a metal's p."}, "notes": ["Our DFT code projects the states on free atoms' orbitals, made orthogonal by Löwdin's method, and our own script averages over energy, so counts and shares are approximate.", "A shell's centre is the mean energy of the middle 80% of its filled states, over all its element's atoms, and its marks are the means around their 10% and 90% points. Its count includes its share of the bonds, so a formally empty shell has one too.", "Energies are from the Fermi level, and states are counted down to −12 eV. A shell may have gaps between its marks, so its centre is a mean and needn't be a level. Weight in a distant band can pull a mark far out, and the centre too.", "Densities of states are of both spins, and are converged to about 5%, except beside narrow peaks and in dips. Those at the Fermi level are averaged over about 0.1 eV, so beside a steep edge they take in its tail.", "The rest of the states lies in shells that aren't named, such as most elements' outer s, or in no orbital, as between the atoms. Most metals' empty p shells aren't projected on, so their neighbours' counts and shares take in part of that weight.", "These states are calculated without spin–orbit coupling, which would split Pt 5d.", "The remaining notes are on the crystal's structure and ground state.", "r²SCAN puts the magnetic metals Cr, Fe and Co too low in energy beside many of their compounds, so one that has been made can seem unstable, most of all where that element is among its competing phases.", "r²SCAN can give a metal moments that are too large, or that the real one lacks, and can choose the wrong order."], "structure": {"cell": {"a": 8.174, "b": 3.862, "c": 7.95, "beta": 104.66}, "sites": [["Fe", "4i", 0.3298, 0, 0.7758], ["Pt", "4i", 0.0091, 0, 0.3328], ["Pt", "4i", 0.3344, 0, 0.1127], ["Cu", "2a", 0, 0, 0], ["Cu", "4i", 0.3368, 0, 0.4513]], "relaxed_in": "r²SCAN", "starting_structure": "a calculated one from the Alexandria database"}, "values": {"filled_shells": {"Fe 3d": {"electrons_per_atom": 6.4, "centre_eV": -3.8, "lower_mark_eV": -5.8, "upper_mark_eV": -1.1}, "Pt 5d": {"electrons_per_atom": 9.1, "centre_eV": -3.63, "lower_mark_eV": -5.9, "upper_mark_eV": -1.2}, "Cu 3d": {"electrons_per_atom": 9.7, "centre_eV": -2.76, "lower_mark_eV": -4.6, "upper_mark_eV": -1.4}}, "states_at_the_fermi_level_per_eV_per_atom": 0.4, "mean_states_per_eV_per_atom_in_ranges_from_the_fermi_level": {"−1.5 to 0 eV": 0.89, "−0.3 to 0 eV": 0.45, "0 to 0.3 eV": 0.41, "0 to 1.5 eV": 0.7}, "shares_at_the_fermi_level_percent": {"Pt 5d": 33, "Fe 3d": 30, "Cu 3d": 10, "the rest": 27}, "states_at_the_fermi_level_per_eV_per_atom_of_its_element": {"Fe 3d": 0.54, "Pt 5d": 0.29, "Cu 3d": 0.12}}, "ground_state": {"method": "r²SCAN", "program": "our DFT code", "energy_above_hull_meV_per_atom": 43, "magnetic_order": "ferromagnetic"}, "notes_on_the_results": {"notes": ["Within 1.5 eV of the Fermi level the density of states, per eV and atom and averaged over about 0.1 eV, is highest (1.66) at the lower end of that range. Within 1.5 eV of the Fermi level it is lowest (0.35) at +0.35 eV."]}, "run_times": {"this_property": ["Our DFT code, r²SCAN single point with density of states (9 atoms, 500 k-points, 3,249-point k-mesh for the density of states, spin-polarised): 1.7 min on 16 vCPUs (AMD EPYC)."]}}